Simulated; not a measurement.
{"formula": "TlTiV4S8", "space_group": "C2/m", "property": "magnetic ground state among collinear orders", "method": {"name": "r²SCAN", "program": "dft", "known_error": "On metals of V to Ni other than oxides and halides in our tests, it told rightly whether a magnet has a net moment or is an antiferromagnet in 82 of 96, made strong magnets' net moments 14% too large on average, and gave moments to 13 of 22 that have no magnetic order. Its competing phases and elements may have used any of our builds. Put on one zero, their energies agreed within 0.13 meV per atom in nine of ten, but about one magnetic run in fifty ended in another state."}, "notes": ["The moments are spins alone, and a site's is that within a sphere whose radius is about 0.4 of its atom's shortest bond.", "A label such as V1 counts that element's sites, in the structure's order.", "The values with spin–orbit coupling rest on a further run, with no atom moved and the spins started along c. All the others leave it out.", "Plain r²SCAN's moments in the antiferromagnetic metals that we tested were about right where the measured ones are large, but 1 to 2 μB too high where those are about 2 μB or less. Plain r²SCAN also gives moments, small or large, to many metals that have no magnetic order."], "caution": "Some of these results are doubtful; see the notes after them.", "values": {"magnetic_order": "antiferromagnetic", "kind_of_order_is_decided_in_this_method": true, "net_moment_μB_per_formula_unit": 0.0, "site_moments_μB": {"Ti": [0.36, -0.36], "V1": [1.83, -1.83], "V2": [1.64, -1.64], "S3": [0.09, -0.09], "S4": [0.07, -0.07]}, "with_spin_orbit": {"sizes_of_spin_moments_μB": {"Ti": 0.36, "V": {"from": 1.64, "to": 1.83}}}, "without_it_on_the_same_k_points": {"sizes_of_spin_moments_μB": {"Ti": 0.36, "V": {"from": 1.64, "to": 1.83}}}, "list_of_orders": [{"order": "the ground state's order (spins opposed in all of the V1–V2 pairs at 3.11 Å, all of the V1–V1 pairs at 3.80 Å, all of the Ti–V2 pairs at 4.60 Å, all of the V1–V2 pairs at 4.69 Å and none of the V1–V1 pairs at 5.64 Å)", "energy_meV_per_magnetic_atom": -13.9}, {"order": "spins opposed in all of the V1–V2 pairs at 3.11 Å, none of the V1–V1 pairs at 3.80 Å, all of the Ti–V2 pairs at 4.60 Å, all of the V1–V2 pairs at 4.69 Å and none of the V1–V1 pairs at 5.64 Å", "energy_meV_per_magnetic_atom": -7.3}, {"order": "parallel spins", "energy_meV_per_magnetic_atom": 0}]}, "structure": {"cell": {"a": 17.846, "b": 3.511, "c": 8.566, "beta": 104.56}, "sites": [["Tl", "2a", 0, 0, 0], ["Ti", "2d", 0, 0.5, 0.5], ["V", "4i", 0.1558, 0, 0.4827], ["V", "4i", 0.2135, 0, 0.8508], ["S", "4i", 0.0755, 0, 0.6659], ["S", "4i", 0.2605, 0, 0.3379], ["S", "4i", 0.3364, 0, 1.0128], ["S", "4i", 0.4132, 0, 0.6782]], "relaxed_in": "r²SCAN", "starting_structure": "a calculated one from the Alexandria database"}, "ground_state": {"method": "r²SCAN", "program": "dft", "energy_above_hull_meV_per_atom": 7}, "notes_on_the_results": {"notes": ["By their coarse meshes of k-points, the list's energies can be several meV off.", "Spins are opposed in all of the V1–V2 pairs at 3.06 Å and in none of the V2–V2 pairs at 3.10 Å.", "This is the lowest state found from 41 collinear starts. The list's distances and energies, per Ti or V atom, are from rougher runs with fewer k-points, on the structure relaxed from parallel spins. With the two compared states relaxed and with the full k-points, this state lies 16.7 meV per Ti or V atom below parallel spins. The list leaves out further states, from +1.7 up.", "The ground state's bands, in r²SCAN, touch or overlap only slightly, and that functional can close a real gap."]}}